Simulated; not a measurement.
{"formula": "Pt3Ga", "space_group": "I4/mcm", "property": "surface energy and work function", "of": {"face": "(1 1 0)", "terminations": ["Pt2Ga2, with Pt at 1.60 Å beneath it as cut", "Pt, with 2 Pt at 0.34 Å beneath it as cut"]}, "method": {"name": "r²SCAN on a slab", "program": "dft", "known_error": "In our r²SCAN tests, work functions were 0.2 eV too low on average and up to 0.7 (37 faces of 16 crystals), and five elements' mean surface energies within 21% of measurement; compounds' are untested."}, "notes": ["The surface stress is rough: in our test on one face of a metal, it went from 0.8 to 1.9 N/m with the mesh and the thickness.", "The cut breaks 25.9 Pt–Ga (2.55 to 3.02 Å) and 25.9 Pt–Pt (2.79 to 2.80 Å) bonds per nm², for the two new faces together.", "The slab's two sides differ, so its energy and stress are their means, and any pair of numbers is in the order of the terminations.", "The slab is bare and stoichiometric. A learned potential (PET-OMat) chose its cut and starting positions, from which r²SCAN relaxed it, with its middle held. A reconstruction may have been missed, and no other thickness was tried.", "The values leave out spin–orbit coupling.", "The remaining notes are on the crystal's structure and ground state.", "A measured crystal that otherwise matches it is reported with a distortion to a lower symmetry, which the calculated one lacks."], "structure": {"cell": {"a": 5.495, "c": 7.935}, "sites": [["Pt", "4a", 0, 0, 0.25], ["Pt", "8h", 0.2063, 0.7063, 0], ["Ga", "4b", 0, 0.5, 0.25]], "relaxed_in": "r²SCAN", "starting_structure": "a calculated one from the Materials Project", "slab": {"atoms": 24, "thickness_A": 11.7, "surface_cell": {"a": 5.55, "b": 5.55, "gamma": 91.2}}}, "values": {"mean_surface_energy_J_per_m2": 1.91, "work_function_eV": [4.92, 5.44], "mean_tensile_surface_stress_averaged_over_directions_N_per_m": 2.4, "outer_atoms_move_out_from_slab_middle_A": [{"Pt": -0.04, "Ga": -0.01}, {"Pt": -0.21}]}, "ground_state": {"method": "r²SCAN", "program": "dft", "energy_above_hull_meV_per_atom": 0, "magnetic_order": "none"}, "notes_on_the_results": {"notes": ["Another cut of this face gives 2.06 J/m²."]}, "run_times": {"this_property": ["The learned potential PET-OMat, first guess at the structure, which DFT may not use (8 atoms): 10 s on 4 vCPUs (AMD EPYC).", "The learned potential PET-OMat, screening and relaxations of candidate slabs, 3 runs (at most 112 atoms): from 30 s (1 face) to 3.5 min (12 faces) on 16 vCPUs (AMD EPYC), summing to 4.8 min.", "r²SCAN relaxation in a fixed cell, 5 runs (24 atoms, 49 k-points, cell with vacuum, 5 steps): 20 to 38 s each on 16 vCPUs, summing to 2.4 min.", "r²SCAN single point, 5 runs (24 atoms, 100 k-points, cell with vacuum): 34 to 74 s each on 16 vCPUs, summing to 4.7 min.", "r²SCAN single point, 3 runs (8 atoms): from 2.2 min (1,500 k-points) to 2.7 min (1,700 k-points) on 4 vCPUs (Intel Xeon), summing to 7.4 min.", "Together these used 3.7 vCPU-hours.", "These runs were for 5 cuts of its faces together."]}}